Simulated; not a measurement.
{"formula": "Fe14ZnGe", "space_group": "Cmmm", "property": "relaxed structure and formation energy", "method": {"name": "r²SCAN", "program": "dft", "known_error": "On magnetic metals in our tests, it missed measured formation enthalpies by 0.08 eV per atom and volumes by 2% on average. Its competing phases and elements may have used any of our builds. Put on one zero, their energies agreed within 0.13 meV per atom in nine of ten, but about one magnetic run in fifty ended in another state."}, "notes": ["A learned potential took the relaxation's first steps, and DFT finished it. No distortion of lower symmetry was looked for, except any that an order of spins or orbitals brings, so the crystal may be unstable against one.", "The hull is built from a list of measured and predicted phases of these elements, in the same method. Most of those were relaxed by a learned potential and then loosely by DFT, which in a few left the potential's cell as it was.", "In our tests the cohesive energies of 22 transition metals missed by 0.4 eV per atom on average, and a compound carries its elements' errors in proportion.", "The states at the Fermi level are averaged over about 0.1 eV.", "A label such as Fe1 counts that element's sites, in the structure's order.", "The formation energy is relative to ferromagnetic bcc Fe, hcp Zn and diamond Ge.", "Our list of phases has no other structure of this formula, so none was compared.", "r²SCAN puts the magnetic metals Cr, Fe and Co too low in energy beside many of their compounds, so one that has been made can seem unstable, most of all where that element is among its competing phases. In our tests, the formation energies of CoSb, Co₂P, Zr₂Co, HfCo₂, FeGe, FeSi and Cr₃Si lay about 0.1 to 0.2 eV per atom above measured ones, but those of Pt's alloys with Cr or Fe (CrPt₃, FePt, FePt₃ and Fe₃Pt) lay about as far below.", "r²SCAN can give a metal moments that are too large, or that the real one lacks, and can choose the wrong order."], "structure": {"cell": {"a": 5.956, "b": 8.016, "c": 8.01}, "sites": [["Fe", "2a", 0, 0, 0], ["Fe", "2b", 0.5, 0, 0], ["Fe", "4e", 0.25, 0.25, 0], ["Fe", "4f", 0.25, 0.25, 0.5], ["Fe", "8n", 0, 0.2493, 0.2532], ["Fe", "8o", 0.2513, 0, 0.2452], ["Zn", "2c", 0.5, 0, 0.5], ["Ge", "2d", 0, 0, 0.5]], "relaxed_in": "r²SCAN", "before_relaxation": {"source": "a calculated one from the Alexandria database", "space_group": "Cmmm", "cell": {"a": 5.85, "b": 8.031, "c": 8.012}, "sites": [["Fe", "2a", 0, 0, 0], ["Fe", "2b", 0.5, 0, 0], ["Fe", "4e", 0.25, 0.25, 0], ["Fe", "4f", 0.25, 0.25, 0.5], ["Fe", "8n", 0, 0.2505, 0.2512], ["Fe", "8o", 0.2493, 0, 0.2451], ["Zn", "2c", 0.5, 0, 0.5], ["Ge", "2d", 0, 0, 0.5]]}}, "values": {"formation_energy_eV_per_atom": -0.013, "energy_above_hull_meV_per_atom": 23, "cohesive_energy_eV_per_atom": 4.43, "band_gap_eV": 0.0, "states_at_fermi_level_per_eV_per_atom": 0.47, "unenhanced_sommerfeld_coefficient_mJ_per_K2_per_mol_of_atoms": 1.11, "density_g_per_cm3": 7.99, "volume_Å3_per_atom": 11.95, "magnetic_order": "ferromagnetic", "kind_of_order_is_decided_in_this_method": true, "net_moment_μB_per_formula_unit": 36.52, "dimensions_of_bonding": 3, "is_polar": false, "nearest_neighbours_Å": {"Fe–Fe": 2.46, "Fe–Ge": 2.5, "Fe–Zn": 2.5}, "neighbours": {"Fe1 and Fe2": "12 Fe (8 at 2.46 to 2.50 and 4 at 2.85 Å)", "Fe3": "12 Fe (4 at 2.50, 4 at 2.52 and 4 at 2.81 Å)", "Fe4": "8 Fe (4 at 2.48 and 4 at 2.86 Å), 2 Zn at 2.50 Å and 2 Ge at 2.50 Å", "Fe5": "10 Fe (8 at 2.48 to 2.52 and 2 at 2.85 Å), 1 Ge at 2.81 Å and 1 Zn at 2.82 Å", "Fe6": "10 Fe (6 at 2.46 to 2.50 and 4 at 2.81 to 2.86 Å), 1 Zn at 2.52 Å and 1 Ge at 2.53 Å", "Zn": "12 Fe (4 at 2.50, 4 at 2.52 and 4 at 2.82 Å)", "Ge": "12 Fe (4 at 2.50, 4 at 2.53 and 4 at 2.81 Å)"}, "shortest_distances_of_other_pairs_Å": {"Zn–Ge": 2.98}, "lowest_mixture_of_other_formulas": [{"formula": "Fe15Ge", "space_group": "Cmmm", "share_of_atoms": 0.759, "formation_energy_eV_per_atom": -0.034, "structure_is_by_analogy": true}, {"formula": "Fe9Ge", "space_group": "C2/m", "share_of_atoms": 0.15, "formation_energy_eV_per_atom": -0.05, "structure_is_by_analogy": true}, {"formula": "Fe4Zn9", "space_group": "I-43m", "share_of_atoms": 0.09, "formation_energy_eV_per_atom": -0.031, "structure_is_from": "the Materials Project"}], "energy_above_that_mixture_meV_per_atom": 23}, "notes_on_the_results": {"notes": ["The relaxed crystal is itself among the listed phases, one from Alexandria."]}, "run_times": {"relaxation_and_ground_state": ["The learned potential PET-OMat, first guess at the structure, which DFT may not use (16 atoms): 10 s on 4 vCPUs (Intel Xeon).", "r²SCAN single point, 36 runs: from 21 s (16 atoms, 48 k-points, spin-polarised) to 5.0 min (32 atoms, 120 k-points, spin-polarised, light settings) on 4 vCPUs, summing to 54 min.", "r²SCAN single point, 7 runs (spin-polarised): from 10 s (16 atoms, 240 k-points, light settings) to 1.8 min (32 atoms, 484 k-points) on 16 vCPUs, summing to 3.7 min.", "r²SCAN relaxation, 2 runs (16 atoms, 240 k-points, spin-polarised): 5 s (6 steps) and 5 s (8 steps) on one H100 GPU.", "r²SCAN relaxation (32 atoms, 120 k-points, spin-polarised, 8 steps): 1.7 min on 16 vCPUs (AMD EPYC).", "r²SCAN relaxation (16 atoms, 216 k-points, spin-polarised, 6 steps): 2.0 min on 4 vCPUs (Intel Xeon 6975P-C).", "r²SCAN single point, 2 runs (16 atoms, 240 k-points, spin-polarised, light settings): 2.8 to 3.3 min each on 4 vCPUs (Intel Xeon).", "r²SCAN single point with band energies (16 atoms, 1,152 k-points, bands at 193 k-points, spin-polarised): 99 s on 16 vCPUs (AMD EPYC).", "Together these used 6.0 vCPU-hours and 10 s of an H100."]}}